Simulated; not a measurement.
{"property": "binding of a point defect to a dislocation", "host": "GaP", "host_structure": "zinc-blende", "dislocation": "Lomer edge dislocation", "burgers_vector": "1/2⟨110⟩, 3.86 Å long", "line": "⟨110⟩", "glide_plane": "{001}", "core": "Ga core", "form": "5/7 ring (rings as seen along the line)", "defect": "Au in place of Ga", "definition": "The defect's energy in the perfect crystal less that at its best place found at the core, each over the same cell without it, so that a positive value means attraction. The defect is defined by the atoms added and removed, and may take any shape. The main value has the Fermi level at the middle of each method's own gap, and on each side the charge that HSE06 makes stable there, among those found. The cores' own bands keep their filling.", "cell": "A periodic cell of 560 atoms, 15.4 Å long along the line, has two straight dislocations of opposite sign. Each lies 19 Å from the nearest other, and the cell was strained to cancel its mean stress, except along the line. The two cores are chemically unlike, and can carry opposite charges, which shifts each one's electrostatic potential. One dislocation takes the defect.", "method": "Plane-wave PAW DFT in our DFT code, at 0 K, with no vibrations or spin–orbit coupling. Every run has a cutoff of 330 eV (the middle of its fade, and below the program's default for many elements) and Gaussian smearing of 0.01 eV. r²SCAN relaxed the structures, at its own lattice. The values in HSE06 and a dielectric-dependent r²SCAN hybrid (10.7% exact exchange, which is 1/ε∞ in r²SCAN) are single points on those. Each supercell's energy follows our DFT code's search for lower electronic states, magnetic ones included. The reference is a perfect supercell of 576 atoms with the same length along the line. Forces are under 0.02 eV/Å, at the k-point (¼, ¼, ¼). Charged cells have Kumagai and Oba's correction, with r²SCAN's static permittivity (a mean of 11.4), and the two cells are aligned by the potential at the atoms farthest from the cores. A charge counts only where our own test finds its carriers bound to the defect, and not spread through the cell or along a core. A carrier that only a hybrid's own relaxation would trap is missed.", "search": "At the core the learned potential PET-MAD made 54 relaxations, from unlike sites and from random leaps. At each charge of the main search another learned potential relaxed 34 starts. DFT relaxed 27 structures: the lowest of those and some sites picked for their strain or bonding, and at other charges its own lowest and some with a bond opened. The perfect crystal was searched likewise, with 8 in DFT.", "known_errors": "This kind of calculation missed its small check against measurements. In Si, r²SCAN binds neutral O 44% and neutral B 90% more strongly than measured, and neutral Au 53% more weakly, though measurements average over sites. A weaker check of sites, mostly against images of nitride alloys, passed with 9 of 10: in eight cases in GaN, AlN and diamond (four from one experiment) r²SCAN puts the solute on the observed side of the core, as its size alone would, and in GaN it picks the dislocation that gathers more Al, but not the one that gathers more Mg. Binding energies in other hosts, and the charge levels, are unchecked. In 15 repeats, a cell with 1.8 times the atoms changed r²SCAN's binding by 0.025 eV (3%) on average, and by up to 0.08 eV (20%) for a charged dopant in GaAs. In 5, a longer line changed it by 0.016 eV (1%) on average. In 29 random cases, two searches from different seeds, one twice as wide and neither with exchanges of atoms, gave main values within 0.05 eV in 25. For a vacancy and an interstitial in SiC they differed by 0.6 and 0.7 eV (19 and 66%). In 6 cases the energy at some charge differed by over 0.1 eV, so the other charges and the levels are less sure. On 67 bindings in 14 semiconductors, r²SCAN in VASP differed by 0.024 eV (2%) on average, and at most by 0.18 eV (43%), for Cu in InP. That leaves out five in which VASP ended in another spin state, and those in which it gave no value. In 58 tests of r²SCAN, PBEsol and RPBE on small cells, these settings gave forces within 0.5% of those at 600 eV with the default cores.", "doubts": ["A charged defect's binding here includes the electrostatic potential of a charged line, which depends on the distance to the other core, and in a real crystal on its screening.", "Some of these results are doubtful; see the notes after them."], "charge": {"at_the_core": -1, "in_the_perfect_crystal": -2}, "structures_in_r²SCAN": {"about": "Of the main states. Atoms are given in Å from the guest, with z along the line, and at the core y normal to {001}. The crystal's nearest neighbours are 2.36 Å apart. A Löwdin charge depends on its basis, and suits only a comparison of the two places.", "clean_core": {"period_ang": 3.86, "in_7.71_ang_of_line": {"rings_of_3_4_5_or_7_atoms": {"5": 4, "7": 4}, "atoms_without_their_four_usual_neighbours": {"Ga bonded to 1 Ga and 3 P": 4}}, "shortest_and_longest_bonds_ang": {"Ga–P": [2.27, 2.62], "Ga–Ga": [2.42, 2.42]}, "least_and_greatest_bond_angle_deg": [99, 133]}, "at_the_core": {"ang_from_the_core's_middle": 8.6, "side": "the extra half-plane's (compressed)", "clean_site's_Voronoi_volume_percent_over_the_crystal's": 1.3, "clean_site's_neighbours": {"P": 4}, "electron's_potential_energy_at_the_clean_site_over_the_far_atoms'_eV": -0.02, "nearest_atoms": "4 P at 2.40–2.47 Å", "ang_off_its_site": 0.2, "host_atoms_that_moved_over_0.3_bonds": 0, "Lowdin_charge_e": 0.72, "moment_added_to_the_cell_muB": 1.0, "guest's_Hirshfeld_moment_muB": 0.21, "charge_correction_eV": 0.07, "atoms": ["Au 0.00 0.00 0.00", "P -1.95 1.39 0.00", "P 2.03 1.31 0.00", "P 0.58 -1.41 1.93", "P 0.58 -1.41 -1.94", "Ga -1.24 -2.80 1.92", "Ga -1.24 -2.80 -1.92", "Ga 1.61 2.64 -1.92", "Ga 1.61 2.65 1.91", "Ga -3.68 -0.12 0.00", "Ga 0.20 -0.12 3.85", "Ga 0.20 -0.13 -3.85", "Ga -2.29 2.67 1.92", "Ga -2.29 2.67 -1.92", "P -3.25 -1.48 1.92", "P -3.25 -1.48 -1.92", "Ga 4.06 -0.05 0.00"]}, "in_the_perfect_crystal": {"nearest_atoms": "4 P at 2.40 Å", "ang_off_its_site": 0.01, "host_atoms_that_moved_over_0.3_bonds": 0, "Lowdin_charge_e": 0.7, "moment_added_to_the_cell_muB": 0.0, "charge_correction_eV": 0.27, "atoms": ["Au 0.00 0.00 0.00", "P 1.14 -0.80 1.95", "P -2.26 -0.80 0.00", "P 0.00 2.40 0.00", "P 1.14 -0.80 -1.95", "Ga 0.04 -0.03 3.83", "Ga 0.04 -0.03 -3.83", "Ga -3.34 -0.03 1.89", "Ga -1.08 3.16 1.89", "Ga -3.34 -0.03 -1.89", "Ga -1.08 3.16 -1.89", "Ga 2.18 3.16 0.00", "Ga -2.25 -3.11 0.00", "Ga 3.31 -0.03 1.95", "Ga 1.13 -3.11 1.95", "Ga 3.31 -0.03 -1.95", "Ga 1.13 -3.11 -1.95"]}}, "notes_on_the_results": {"doubts": ["So whatever happens over about 5 Å from a core may owe more to the cell than to a lone dislocation."]}, "run_times": ["r²SCAN relaxation of the host alone in the dipole's cell, with a search for lower electronic states, in our DFT code (560 atoms): 37 s on one H200.", "a search of a defect's sites and shapes, with the learned potential PET-MAD, 2 runs (560 to 576 atoms): 190 to 195 s each on 16 vCPUs (AMD EPYC, Intel Xeon).", "r²SCAN relaxation of the defect in the dipole's cell, with a search for lower electronic states, in our DFT code, 27 runs (560 atoms): 50 to 226 s each on one H100.", "relaxations with a learned potential, and not DFT, 10 runs (560 to 576 atoms): 3 to 8 s each on one shared H100.", "HSE06 single point of the defect in the dipole's cell, with a search for lower electronic states, in our DFT code, 5 runs (560 atoms): 99 to 118 s each on one H100.", "HSE06 single point of the host alone in the dipole's cell, with a search for lower electronic states, in our DFT code (560 atoms): 84 s on one H200.", "r²SCAN relaxation of carriers that the clean core traps, in the dipole's cell, with a search for lower electronic states, in our DFT code (560 atoms): 41 s on one H200.", "HSE06 single point of carriers that the clean core traps, in the dipole's cell, with a search for lower electronic states, in our DFT code (560 atoms): 81 s on one H100.", "r²SCAN relaxation of carriers that the clean core traps, in the dipole's cell, with a search for lower electronic states, in our DFT code (560 atoms): 63 s on one H100.", "dielectric-dependent r²SCAN hybrid single point of the defect in the dipole's cell, with a search for lower electronic states, in our DFT code (560 atoms): 129 s on one H100.", "dielectric-dependent r²SCAN hybrid single point of the host alone in the dipole's cell, with a search for lower electronic states, in our DFT code (560 atoms): 104 s on one H200.", "r²SCAN relaxation of the host alone in the perfect supercell, with a search for lower electronic states, in our DFT code (576 atoms): 35 s on one H200.", "r²SCAN relaxation of the defect in the perfect supercell, with a search for lower electronic states, in our DFT code, 8 runs (576 atoms): 53 to 349 s each on one H100.", "HSE06 single point of the defect in the perfect supercell, with a search for lower electronic states, in our DFT code, 5 runs (576 atoms): 109 to 2,693 s each on one H100.", "HSE06 single point of the host alone in the perfect supercell, with a search for lower electronic states, in our DFT code (576 atoms): 79 s on one H200.", "dielectric-dependent r²SCAN hybrid single point of the defect in the perfect supercell, with a search for lower electronic states, in our DFT code (576 atoms): 132 s on one H100.", "dielectric-dependent r²SCAN hybrid single point of the host alone in the perfect supercell, with a search for lower electronic states, in our DFT code (576 atoms): 112 s on one H200."]}